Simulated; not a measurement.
{"subject": "Diffusion of Bi along the Σ13 (320)[001] symmetric tilt boundary of Cu (fcc)", "series": ["Solutes and the host's own atoms diffusing along the Σ13 (320)[001] symmetric tilt boundary of Cu (fcc), in which the moving element changes", "Diffusion of Bi along grain boundaries of Cu (fcc), in which the boundary changes", "Diffusion of Bi along the Σ13 (320)[001] symmetric tilt boundary of metals, in which the host changes"], "method": "Plane-wave PAW r²SCAN, at a cutoff of 450 eV, with no spin–orbit coupling, zero-point energy, tunnelling or entropy. The periodic cell has 150 sites and one defect, 8.4 Å from its images. Its size is fixed, as are the atoms at its second boundary, 12.6 Å away. The perfect crystal's cell has 108 sites, and meshes that are about as dense. A learned potential proposed the defect's forms and the hops between them, some of several atoms at once, within about 4.5 Å of the boundary. An optimiser of ours then relaxed on r²SCAN's forces the forms that might be lowest, and the forms and saddles of the lowest routes, aiming at 0.03 eV/Å, on 6 k-points and with a Gaussian smearing of 0.25 eV. Those runs had no spin. It passed by those of the host's hops that the potential, corrected by the case's DFT results, put about 0.3 eV or more under their route's top. Hops in which atoms pass from site to site in a ring round the cell were left out. Each relaxed hop was traced from end to end, in steps that move no atom by more than about 1 Å, so a short one may have no points but its ends and its top. No frequencies were calculated. Each energy is a single point on 35 k-points, with a search for lower electronic states, extrapolated from a smearing of 0.15 eV. There the program solves a few k-points and interpolates to the rest, and the search's trials take a coarser mesh. The other methods are such single points on r²SCAN's deciding structures, on 35 k-points, scaled to their own volume of Cu: PBEsol (360 eV, lengths × 0.9964) and RPBE (360 eV, lengths × 1.0269). Lengths, charges and moments are r²SCAN's. A route is a chain of hops that carries Bi on without end, at least partly along the named direction, and its migration barrier is its highest point over that defect's lowest form. A guest and its vacancy or extra atom travel together, within about half the cell's width, so routes on which they part are left out. Each activation energy counts from the lowest state in its own cell, so where the boundary binds the mover it can have a higher one than the crystal and still carry more. An activation energy adds the cost of forming that defect from the lowest state of Bi in the same cell, with the host's atoms taken from or given to the perfect crystal.", "known_errors": "In random cases without a gap, a second search, twice as hard and on another potential, changed the easiest direction's value by 0.03 eV on average (2% of the mean value), and by over 0.1 eV in 4 of 32, and the other direction's by 0.02 eV on average (1% of the mean value), and by over 0.1 eV in 3 of 32. In tests, mostly of metals' grain boundaries, a new search in a cell of about twice the area changed the easiest direction's value by 0.15 eV on average (8% of the mean value), and by over 0.1 eV in 7 of 12, and the other direction's by 0.13 eV on average (6% of the mean value), and by over 0.1 eV in 3 of 11. One ordered boundary or interface at 0 K isn't a real one, which is more disordered and has many routes.", "lab_check": "This sort missed its lab check, of activation energies in metals. Differences between guests in one metal were off by 0.41 eV, or 148% of their measured size. Differences between metals' self-diffusion were off by 0.50 eV, or 54% of their measured size. Most guests' measurements are of the triple product, which includes segregation, and were compared with the route's top over the guest in the perfect crystal. The median of three of our higher-energy boundaries stood for a polycrystal. Each was taken in its easiest direction, though a real polycrystal needs the harder ones too.", "clean_boundary": {"method": "r²SCAN", "crystal": "fcc", "sigma": 13, "disorientation_deg": 22.62, "energy_J_m2": 0.842, "excess_volume_A": 0.23, "work_of_separation_J_m2": 3.01, "roomiest_hole_radius_A": 1.97, "roomiest_hole_radius_in_the_bulk_A": 1.79, "repeat_in_coincidence_cells": 1, "found_by": "A search of 3,648 trials on interatomic potentials, ranked by the learned PET-MAD, varied the grains' slide, the boundary's number of atoms and its repeat, at the crystal's composition. r²SCAN relaxed the lowest candidates, and this is the lowest of those that ended soundly, or the simplest that ties with it. Another form lies within 3% of its energy."}, "doubts": ["Some of these results are doubtful; see the notes after them."], "in_the_perfect_crystal": [{"defect": "Bi on a site", "searched": {"PET-MAD": {"starts": 5, "forms": 1}, "r²SCAN": {"forms": 1}}, "forms": [{"form": "A", "Bi": {"neighbours_A": {"Cu": [2.66, 2.66, 2.66, 2.67, 2.67, 2.67, 2.67, 2.67, 2.67, 2.67, 2.67, 2.67]}, "next_atom_beyond_those_A": 3.59, "Voronoi_volume_A3": 13.4, "from_the_nearest_Cu_site_A": 0.0, "Bader_charge_e": 0.14}, "over_the_lowest_form_eV": {"r²SCAN": 0.0}}], "lowest_form_over_the_lowest_state_of_Bi_here_eV": {"r²SCAN": 0.0, "PBEsol": 0.0, "RPBE": 0.0}}, {"defect": "Bi in place of Cu, with one Cu vacancy", "searched": {"PET-MAD": {"starts": 20, "forms": 5, "paths": 9}, "r²SCAN": {"forms": 2, "paths": 2, "further_tops_looked_at": 1}}, "forms": [{"form": "A", "Bi": {"neighbours_A": {"Cu": [2.59, 2.59, 2.59, 2.59, 2.67, 2.67, 2.77, 2.77, 2.78, 2.78, 2.85]}, "next_atom_beyond_those_A": 3.34, "Voronoi_volume_A3": 15.1, "from_the_nearest_Cu_site_A": 0.32, "Bader_charge_e": 0.17}, "emptiest_Cu_site_before_it_was_emptied": {"neighbours_A": {"Cu": [2.53, 2.53, 2.53, 2.53, 2.53, 2.53, 2.53, 2.53, 2.53, 2.53, 2.53, 2.53]}, "next_atom_beyond_those_A": 3.58, "Voronoi_volume_A3": 11.4}, "nearest_atom_to_that_site_now_A": 2.21, "Bi_to_that_A": 2.21, "over_the_lowest_form_eV": {"r²SCAN": 0.0}}, {"form": "B", "Bi": {"neighbours_A": {"Cu": [2.65, 2.66, 2.66, 2.66, 2.66, 2.67, 2.67, 2.68, 2.68, 2.68, 2.68, 2.68]}, "next_atom_beyond_those_A": 3.57, "Voronoi_volume_A3": 13.4, "from_the_nearest_Cu_site_A": 0.03, "Bader_charge_e": 0.15}, "emptiest_Cu_site_before_it_was_emptied": {"neighbours_A": {"Cu": [2.53, 2.53, 2.53, 2.53, 2.53, 2.53, 2.53, 2.53, 2.53, 2.53, 2.53, 2.53]}, "next_atom_beyond_those_A": 3.58, "Voronoi_volume_A3": 11.4}, "nearest_atom_to_that_site_now_A": 2.39, "Bi_to_that_A": 4.35, "over_the_lowest_form_eV": {"r²SCAN": 0.59}}], "lowest_form_over_the_lowest_state_of_Bi_here_eV": {"r²SCAN": 0.55, "PBEsol": 0.64, "RPBE": 0.49}, "main_hops": [{"hop": 1, "between_forms": ["A", "A"], "atoms_that_move_A": [["Bi", 1.89]], "Bi_at_the_top": {"neighbours_A": {"Cu": [2.51, 2.51, 2.51, 2.51, 2.84, 2.84, 2.84, 2.85]}, "next_atom_beyond_those_A": 3.33, "Voronoi_volume_A3": 16.3, "Bader_charge_e": 0.26}, "top_over_its_two_ends_eV": {"r²SCAN": [0.31, 0.31]}, "top_over_the_lowest_form_eV": {"r²SCAN": 0.31}}, {"hop": 2, "between_forms": ["A", "B"], "atoms_that_move_A": [["Cu", 2.38]], "Cu_at_the_top": {"neighbours_A": {"Cu": [2.33, 2.34, 2.35, 2.37]}, "next_atom_beyond_those_A": 2.69, "Voronoi_volume_A3": 14.6, "Bader_charge_e": 0.06}, "top_over_its_two_ends_eV": {"r²SCAN": [0.91, 0.33]}, "top_over_the_lowest_form_eV": {"r²SCAN": 0.91}}], "lowest_route_in_any_direction": {"hops_in_a_repeat": 7, "repeat_A": 2.53, "highest_hop": 2, "migration_barrier_eV": {"r²SCAN": 0.91, "PBEsol": 0.92, "RPBE": 0.78}}}, {"defect": "Bi as an interstitial, or on a site beside an interstitial Cu atom", "not_calculated": "The learned potential put this defect's forms, and any routes that it found, over 1 eV above another's."}], "at_the_boundary": [{"defect": "Bi on a site", "searched": {"PET-MAD": {"starts": 26, "forms": 10}, "r²SCAN": {"forms": 1}}, "forms": [{"form": "A", "Bi": {"height_A": 0.0, "neighbours_A": {"Cu": [2.75, 2.75, 2.77, 2.77, 2.77, 2.77, 2.8, 2.8, 2.8, 2.8, 2.87, 2.93, 2.93]}, "next_atom_beyond_those_A": 3.58, "Voronoi_volume_A3": 15.6, "from_the_nearest_Cu_site_A": 0.08, "Bader_charge_e": 0.18}, "over_the_lowest_form_eV": {"r²SCAN": 0.0}}], "lowest_form_over_the_lowest_state_of_Bi_here_eV": {"r²SCAN": 0.0, "PBEsol": 0.0, "RPBE": 0.0}}, {"defect": "Bi in place of Cu, with one Cu vacancy", "searched": {"PET-MAD": {"starts": 207, "forms": 128, "paths": 168}, "r²SCAN": {"forms": 27, "paths": 17, "further_tops_looked_at": 8}}, "forms": [{"form": "A", "Bi": {"height_A": 0.01, "neighbours_A": {"Cu": [2.59, 2.59, 2.6, 2.81, 2.81, 2.82, 2.82, 3.03, 3.04, 3.19, 3.19, 3.21, 3.21]}, "next_atom_beyond_those_A": 3.35, "Voronoi_volume_A3": 16.5, "from_the_nearest_Cu_site_A": 1.13, "Bader_charge_e": 0.24}, "emptiest_Cu_site_before_it_was_emptied": {"height_A": 1.13, "neighbours_A": {"Cu": [2.27, 2.36, 2.41, 2.41, 2.45, 2.45, 2.51, 2.51, 2.53, 2.68]}, "next_atom_beyond_those_A": 3.32, "Voronoi_volume_A3": 11.3}, "nearest_atom_to_that_site_now_A": 1.16, "Bi_to_that_A": 1.16, "over_the_lowest_form_eV": {"r²SCAN": 0.0}}, {"form": "B", "Bi": {"height_A": 1.22, "neighbours_A": {"Cu": [2.6, 2.62, 2.72, 2.76, 2.76, 2.77, 2.8, 2.89, 2.92, 3.05, 3.06, 3.06, 3.18, 3.26, 3.35]}, "next_atom_beyond_those_A": 3.77, "Voronoi_volume_A3": 16.0, "from_the_nearest_Cu_site_A": 0.69, "Bader_charge_e": 0.2}, "emptiest_Cu_site_before_it_was_emptied": {"height_A": 1.13, "neighbours_A": {"Cu": [2.27, 2.36, 2.41, 2.41, 2.45, 2.45, 2.51, 2.51, 2.53, 2.68]}, "next_atom_beyond_those_A": 3.32, "Voronoi_volume_A3": 11.3}, "nearest_atom_to_that_site_now_A": 1.88, "Bi_to_that_A": 1.88, "over_the_lowest_form_eV": {"r²SCAN": 0.07}}, {"form": "C", "Bi": {"height_A": 1.31, "neighbours_A": {"Cu": [2.63, 2.68, 2.69, 2.7, 2.7, 2.7, 2.71, 2.74, 2.75, 2.84, 2.84]}, "next_atom_beyond_those_A": 3.5, "Voronoi_volume_A3": 15.1, "from_the_nearest_Cu_site_A": 0.12, "Bader_charge_e": 0.12}, "emptiest_Cu_site_before_it_was_emptied": {"height_A": 1.13, "neighbours_A": {"Cu": [2.27, 2.36, 2.41, 2.41, 2.45, 2.45, 2.51, 2.51, 2.53, 2.68]}, "next_atom_beyond_those_A": 3.32, "Voronoi_volume_A3": 11.3}, "nearest_atom_to_that_site_now_A": 1.83, "Bi_to_that_A": 2.65, "host_atoms_well_off_their_sites": 1, "over_the_lowest_form_eV": {"r²SCAN": 0.61}}, {"form": "D", "Bi": {"height_A": 2.11, "neighbours_A": {"Cu": [2.68, 2.69, 2.72, 2.72, 2.73, 2.83, 2.84, 2.88, 2.95, 3.09, 3.19, 3.32]}, "next_atom_beyond_those_A": 3.38, "Voronoi_volume_A3": 17.5, "from_the_nearest_Cu_site_A": 0.91, "Bader_charge_e": 0.23}, "emptiest_Cu_site_before_it_was_emptied": {"height_A": 1.27, "neighbours_A": {"Cu": [2.47, 2.49, 2.49, 2.51, 2.51, 2.53, 2.54, 2.59, 2.62, 2.62, 2.65, 2.65]}, "next_atom_beyond_those_A": 3.49, "Voronoi_volume_A3": 11.8}, "nearest_atom_to_that_site_now_A": 1.77, "Bi_to_that_A": 1.77, "host_atoms_well_off_their_sites": 1, "over_the_lowest_form_eV": {"r²SCAN": 0.91}}, {"form": "E", "Bi": {"height_A": 1.0, "neighbours_A": {"Cu": [2.58, 2.66, 2.66, 2.68, 2.7, 2.71, 2.71, 2.9, 2.95, 2.96, 3.03, 3.18, 3.19]}, "next_atom_beyond_those_A": 3.82, "Voronoi_volume_A3": 16.0, "from_the_nearest_Cu_site_A": 0.44, "Bader_charge_e": 0.16}, "emptiest_Cu_site_before_it_was_emptied": {"height_A": 0.0, "neighbours_A": {"Cu": [2.47, 2.47, 2.49, 2.49, 2.49, 2.49, 2.51, 2.51, 2.51, 2.51, 2.67]}, "next_atom_beyond_those_A": 3.33, "Voronoi_volume_A3": 11.8}, "nearest_atom_to_that_site_now_A": 2.09, "Bi_to_that_A": 2.09, "over_the_lowest_form_eV": {"r²SCAN": 1.19}}, {"form": "F", "Bi": {"height_A": 0.82, "neighbours_A": {"Cu": [2.47, 2.57, 2.6, 2.6, 2.67, 2.71, 2.72, 2.76, 2.78, 2.85]}, "next_atom_beyond_those_A": 3.21, "Voronoi_volume_A3": 14.5, "from_the_nearest_Cu_site_A": 0.45, "Bader_charge_e": 0.16}, "emptiest_Cu_site_before_it_was_emptied": {"height_A": 1.13, "neighbours_A": {"Cu": [2.27, 2.36, 2.41, 2.41, 2.45, 2.45, 2.51, 2.51, 2.53, 2.68]}, "next_atom_beyond_those_A": 3.32, "Voronoi_volume_A3": 11.3}, "nearest_atom_to_that_site_now_A": 1.69, "Bi_to_that_A": 4.06, "host_atoms_well_off_their_sites": 1, "over_the_lowest_form_eV": {"r²SCAN": 1.32}}, {"form": "G", "Bi": {"height_A": 0.05, "neighbours_A": {"Cu": [2.58, 2.62, 2.63, 2.63, 2.67, 2.67, 2.7, 2.71, 2.71, 2.73, 2.73]}, "next_atom_beyond_those_A": 3.09, "Voronoi_volume_A3": 14.0, "from_the_nearest_Cu_site_A": 0.26, "Bader_charge_e": 0.16}, "emptiest_Cu_site_before_it_was_emptied": {"height_A": 1.13, "neighbours_A": {"Cu": [2.27, 2.36, 2.41, 2.41, 2.45, 2.45, 2.51, 2.51, 2.53, 2.68]}, "next_atom_beyond_those_A": 3.32, "Voronoi_volume_A3": 11.3}, "nearest_atom_to_that_site_now_A": 1.79, "Bi_to_that_A": 5.46, "over_the_lowest_form_eV": {"r²SCAN": 1.34}}, {"form": "H", "Bi": {"height_A": 0.87, "neighbours_A": {"Cu": [2.41, 2.54, 2.55, 2.69, 2.69, 2.78, 2.81, 2.84, 2.84]}, "next_atom_beyond_those_A": 3.11, "Voronoi_volume_A3": 15.9, "from_the_nearest_Cu_site_A": 0.5, "Bader_charge_e": 0.18}, "emptiest_Cu_site_before_it_was_emptied": {"height_A": 0.0, "neighbours_A": {"Cu": [2.47, 2.47, 2.49, 2.49, 2.49, 2.49, 2.51, 2.51, 2.51, 2.51, 2.67]}, "next_atom_beyond_those_A": 3.33, "Voronoi_volume_A3": 11.8}, "nearest_atom_to_that_site_now_A": 2.07, "Bi_to_that_A": 2.07, "over_the_lowest_form_eV": {"r²SCAN": 1.59}}], "lowest_form_over_the_lowest_state_of_Bi_here_eV": {"r²SCAN": 0.15, "PBEsol": 0.11, "RPBE": 0.09}, "main_hops": [{"hop": 1, "between_forms": ["one that isn't listed", "C"], "atoms_that_move_A": [["Cu", 1.94], ["Cu", 1.85], ["Cu", 1.22]], "Cu_at_the_top": {"height_A": 1.25, "neighbours_A": {"Cu": [2.32, 2.39, 2.42, 2.43, 2.45, 2.5, 2.51, 2.57]}, "next_atom_beyond_those_A": 3.02, "Voronoi_volume_A3": 12.9, "Bader_charge_e": -0.01}, "top_over_the_lowest_form_eV": {"r²SCAN": 1.12}}, {"hop": 2, "between_forms": ["C", "D"], "atoms_that_move_A": [["Cu", 2.08], ["Cu", 1.9], ["Bi", 1.68]], "Bi_at_the_top": {"height_A": 1.59, "neighbours_A": {"Cu": [2.63, 2.68, 2.68, 2.7, 2.74, 2.81, 2.98, 3.05, 3.08, 3.09, 3.11, 3.13, 3.15]}, "next_atom_beyond_those_A": 3.59, "Voronoi_volume_A3": 17.2, "Bader_charge_e": 0.21}, "top_over_its_two_ends_eV": {"r²SCAN": [0.55, 0.24]}, "top_over_the_lowest_form_eV": {"r²SCAN": 1.16}}, {"hop": 3, "between_forms": ["E", "G"], "atoms_that_move_A": [["Cu", 2.44], ["Bi", 2.22], ["Cu", 1.81]], "Bi_at_the_top": {"height_A": 0.23, "neighbours_A": {"Cu": [2.56, 2.58, 2.64, 2.65, 2.7, 2.7, 2.8, 2.81, 2.83, 2.88, 3.09]}, "next_atom_beyond_those_A": 3.34, "Voronoi_volume_A3": 15.5, "Bader_charge_e": 0.18}, "top_over_its_two_ends_eV": {"r²SCAN": [0.42, 0.28]}, "top_over_the_lowest_form_eV": {"r²SCAN": 1.61}}, {"hop": 4, "between_forms": ["F", "H"], "atoms_that_move_A": [["Cu", 2.57]], "Cu_at_the_top": {"height_A": 0.69, "neighbours_A": {"Cu": [2.29, 2.34, 2.37, 2.47, 2.57, 2.59, 2.64, 2.72, 2.89]}, "next_atom_beyond_those_A": 3.07, "Voronoi_volume_A3": 13.3, "Bader_charge_e": 0.02}, "top_over_its_two_ends_eV": {"r²SCAN": [0.52, 0.26]}, "top_over_the_lowest_form_eV": {"r²SCAN": 1.84}}], "lowest_route_along_[001]": {"hops_in_a_repeat": 9, "repeat_A": {"[001]": 3.58, "[2-30]": 0.0}, "highest_hop": 2, "migration_barrier_eV": {"r²SCAN": 1.16, "PBEsol": 1.27, "RPBE": 1.03}}, "lowest_route_along_[2-30]": {"hops_in_a_repeat": 18, "repeat_A": {"[001]": 1.79, "[2-30]": 6.45}, "highest_hop": 4, "migration_barrier_eV": {"r²SCAN": 1.84, "PBEsol": 1.93, "RPBE": 1.63}}}, {"defect": "Bi as an interstitial, or on a site beside an interstitial Cu atom", "searched": {"PET-MAD": {"starts": 147, "forms": 77, "paths": 515}, "r²SCAN": {"forms": 10, "paths": 9, "further_tops_looked_at": 9}}, "forms": [{"form": "A", "Bi": {"height_A": 0.0, "neighbours_A": {"Cu": [2.79, 2.79, 2.79, 2.79, 2.79, 2.79, 2.79, 2.8, 2.8, 2.8, 2.89, 2.98, 2.98, 3.28, 3.29]}, "next_atom_beyond_those_A": 3.97, "Voronoi_volume_A3": 15.8, "from_the_nearest_Cu_site_A": 0.16, "Bader_charge_e": 0.21}, "Cu_atom_farthest_off_a_site": {"height_A": 0.0, "neighbours_A": {"Cu": [2.25, 2.25, 2.38, 2.38, 2.49, 2.49, 2.49, 2.49, 2.54, 2.74, 2.74]}, "next_atom_beyond_those_A": 3.44, "Voronoi_volume_A3": 10.8, "from_the_nearest_Cu_site_A": 1.75}, "Bi_to_that_A": 5.43, "host_atoms_well_off_their_sites": 1, "over_the_lowest_form_eV": {"r²SCAN": 0.0}}, {"form": "B", "Bi": {"height_A": 0.0, "neighbours_A": {"Cu": [2.57, 2.64, 2.64, 2.73, 2.73, 2.77, 2.82, 2.82, 2.87, 2.87, 2.97, 2.97, 3.22, 3.22, 3.33]}, "next_atom_beyond_those_A": 3.86, "Voronoi_volume_A3": 15.2, "from_the_nearest_Cu_site_A": 0.3, "Bader_charge_e": 0.19}, "Cu_atom_farthest_off_a_site": {"height_A": 0.0, "neighbours_A": {"Cu": [2.27, 2.27, 2.36, 2.36, 2.42, 2.45, 2.49, 2.49], "Bi": [2.57]}, "next_atom_beyond_those_A": 3.1, "Voronoi_volume_A3": 11.1, "from_the_nearest_Cu_site_A": 1.81}, "Bi_to_that_A": 2.57, "host_atoms_well_off_their_sites": 1, "over_the_lowest_form_eV": {"r²SCAN": 0.41}}, {"form": "C", "Bi": {"height_A": 0.26, "neighbours_A": {"Cu": [2.62, 2.67, 2.7, 2.71, 2.79, 2.8, 2.84, 2.91, 2.97, 3.04, 3.15, 3.29]}, "next_atom_beyond_those_A": 3.34, "Voronoi_volume_A3": 17.3, "from_the_nearest_Cu_site_A": 0.6, "Bader_charge_e": 0.22}, "Cu_atom_farthest_off_a_site": {"height_A": 0.06, "neighbours_A": {"Cu": [2.26, 2.29, 2.4, 2.41, 2.43, 2.46, 2.48, 2.5, 2.92], "Bi": [2.71]}, "next_atom_beyond_those_A": 3.24, "Voronoi_volume_A3": 11.5, "from_the_nearest_Cu_site_A": 1.75}, "Bi_to_that_A": 2.71, "host_atoms_well_off_their_sites": 2, "over_the_lowest_form_eV": {"r²SCAN": 1.24}}, {"form": "D", "Bi": {"height_A": 1.09, "neighbours_A": {"Cu": [2.48, 2.54, 2.6, 2.62, 2.7, 2.71, 2.73, 2.74, 2.77, 2.79, 2.8]}, "next_atom_beyond_those_A": 3.17, "Voronoi_volume_A3": 14.2, "from_the_nearest_Cu_site_A": 0.27, "Bader_charge_e": 0.17}, "Cu_atom_farthest_off_a_site": {"height_A": 0.03, "neighbours_A": {"Cu": [2.26, 2.31, 2.36, 2.45, 2.49, 2.51, 2.59, 2.64, 2.73, 2.77], "Bi": [2.73]}, "next_atom_beyond_those_A": 3.55, "Voronoi_volume_A3": 11.5, "from_the_nearest_Cu_site_A": 1.71}, "Bi_to_that_A": 2.73, "host_atoms_well_off_their_sites": 1, "over_the_lowest_form_eV": {"r²SCAN": 1.41}}, {"form": "E", "Bi": {"height_A": 0.13, "neighbours_A": {"Cu": [2.54, 2.56, 2.68, 2.68, 2.71, 2.75, 2.75, 2.76, 2.78, 2.79]}, "next_atom_beyond_those_A": 3.22, "Voronoi_volume_A3": 15.5, "from_the_nearest_Cu_site_A": 0.18, "Bader_charge_e": 0.16}, "Cu_atom_farthest_off_a_site": {"height_A": 0.01, "neighbours_A": {"Cu": [2.27, 2.28, 2.42, 2.45, 2.47, 2.49, 2.51, 2.55, 2.6, 2.61, 2.62]}, "next_atom_beyond_those_A": 3.49, "Voronoi_volume_A3": 11.0, "from_the_nearest_Cu_site_A": 1.73}, "Bi_to_that_A": 4.07, "host_atoms_well_off_their_sites": 2, "over_the_lowest_form_eV": {"r²SCAN": 1.51}}, {"form": "F", "Bi": {"height_A": 0.0, "neighbours_A": {"Cu": [2.45, 2.45, 2.63, 2.64, 2.65, 2.65, 2.82, 2.82, 2.83, 2.83, 3.13]}, "next_atom_beyond_those_A": 3.56, "Voronoi_volume_A3": 14.4, "from_the_nearest_Cu_site_A": 1.75, "Bader_charge_e": 0.17}, "host_atoms_well_off_their_sites": 2, "over_the_lowest_form_eV": {"r²SCAN": 1.58}}], "lowest_form_over_the_lowest_state_of_Bi_here_eV": {"r²SCAN": 0.24, "PBEsol": 0.22, "RPBE": 0.19}, "main_hops": [{"hop": 1, "between_forms": ["F", "B"], "atoms_that_move_A": [["Bi", 1.65], ["Cu", 1.57], ["Cu", 0.81]], "Bi_at_the_top": {"height_A": 0.0, "neighbours_A": {"Cu": [2.45, 2.45, 2.63, 2.63, 2.64, 2.67, 2.77, 2.77, 2.91, 2.91, 3.17]}, "next_atom_beyond_those_A": 3.49, "Voronoi_volume_A3": 14.5, "Bader_charge_e": 0.17}, "top_over_its_two_ends_eV": {"r²SCAN": [0.0, 1.17]}, "top_over_the_lowest_form_eV": {"r²SCAN": 1.58}}, {"hop": 2, "between_forms": ["E", "D"], "atoms_that_move_A": [["Cu", 2.51], ["Bi", 2.37], ["Cu", 1.59], ["Cu", 1.08]], "Bi_at_the_top": {"height_A": 0.44, "neighbours_A": {"Cu": [2.43, 2.55, 2.57, 2.6, 2.81, 2.84, 2.93, 2.95, 2.95, 2.97, 3.07]}, "next_atom_beyond_those_A": 3.22, "Voronoi_volume_A3": 15.6, "Bader_charge_e": 0.22}, "top_over_its_two_ends_eV": {"r²SCAN": [0.41, 0.51]}, "top_over_the_lowest_form_eV": {"r²SCAN": 1.92}}, {"hop": 3, "between_forms": ["C", "B"], "atoms_that_move_A": [["Cu", 2.67], ["Cu", 2.44]], "Cu_at_the_top": {"height_A": 0.48, "neighbours_A": {"Cu": [2.35, 2.36, 2.38, 2.44, 2.58, 2.6], "Bi": [2.51]}, "next_atom_beyond_those_A": 2.97, "Voronoi_volume_A3": 14.4, "Bader_charge_e": 0.03}, "top_over_its_two_ends_eV": {"r²SCAN": [0.76, 1.59]}, "top_over_the_lowest_form_eV": {"r²SCAN": 2.0}}], "lowest_route_along_[001]": {"hops_in_a_repeat": 3, "repeat_A": {"[001]": 3.58, "[2-30]": 0.0}, "highest_hop": 1, "migration_barrier_eV": {"r²SCAN": 1.58, "PBEsol": 1.65, "RPBE": 1.38}}, "lowest_route_along_[2-30]": {"highest_hop": 3, "migration_barrier_eV": {"r²SCAN": 2.0, "PBEsol": 2.13, "RPBE": 1.74}}}], "result": {"in the perfect crystal": {"carried_in_r²SCAN_by": "Bi in place of Cu, with one Cu vacancy", "activation_energy_eV": {"r²SCAN": 1.46, "PBEsol": 1.56, "RPBE": 1.26}}, "along [001]": {"carried_in_r²SCAN_by": "Bi in place of Cu, with one Cu vacancy", "activation_energy_eV": {"r²SCAN": 1.31, "PBEsol": 1.38, "RPBE": 1.12}}, "along [2-30]": {"carried_in_r²SCAN_by": "Bi in place of Cu, with one Cu vacancy", "activation_energy_eV": {"r²SCAN": 2.0, "PBEsol": 2.04, "RPBE": 1.72}}, "segregation_energy_eV_negative_if_bound": {"r²SCAN": -1.47, "PBEsol": -1.47, "RPBE": -1.26}, "easiest_top_over_the_lowest_state_in_the_perfect_crystal_eV": {"r²SCAN": -0.16, "PBEsol": -0.1, "RPBE": -0.13}, "easiest_direction_less_the_perfect_crystal_eV": {"r²SCAN": -0.15, "PBEsol": -0.19, "RPBE": -0.14}, "agreement": "The methods agree on the sign. In r²SCAN, PBEsol and RPBE the activation energy is lower along the boundary. They span 0.05 eV, or 26% of the largest.", "with_the_segregation_energy_counted": {"about": "That difference plus the segregation energy is the change in the activation energy of the flux of Bi, while it's dilute and in equilibrium with the perfect crystal. A strongly bound one soon fills its sites, and then gains less.", "easiest_direction_less_the_perfect_crystal_eV": {"r²SCAN": -1.62, "PBEsol": -1.66, "RPBE": -1.4}, "agreement": "The methods agree on the sign. In r²SCAN, PBEsol and RPBE that flux has a lower activation energy along the boundary. They span 0.26 eV, or 16% of the largest."}, "log10_rates": {"about": "The common logarithm of (kT/h) exp(−E/kT), per second, with that activation energy as E. The prefactor is assumed, and entropies and correlation are left out, so it may be off by a few powers of ten.", "at_100_C": {"easiest direction": {"r²SCAN": -4.8, "PBEsol": -5.7, "RPBE": -2.2, "spread": 3.5}, "perfect crystal": {"r²SCAN": -6.8, "PBEsol": -8.2, "RPBE": -4.1, "spread": 4.1}}, "at_400_C": {"easiest direction": {"r²SCAN": 3.3, "PBEsol": 2.8, "RPBE": 4.8, "spread": 2.0}, "perfect crystal": {"r²SCAN": 2.2, "PBEsol": 1.5, "RPBE": 3.7, "spread": 2.2}}}}, "structures": {"of": "Bi in place of Cu, with one Cu vacancy, at the boundary, relaxed in r²SCAN", "cell_A": [[5.3635, 6.4461, 0.0], [-5.3635, 6.4461, 0.0], [0.0, 0.0, 25.2424]], "boundary_at_z_A": 12.62, "symbols": "Cu Cu Cu Cu Cu Cu Cu Cu Cu Cu Cu Cu Cu Cu Cu Cu Cu Cu Cu Cu Cu Cu Cu Cu Cu Cu Cu Cu Cu Cu Cu Cu Cu Cu Cu Cu Cu Cu Cu Cu Cu Cu Cu Cu Cu Cu Cu Cu Cu Cu Cu Cu Cu Cu Cu Cu Cu Cu Cu Cu Cu Cu Cu Cu Cu Cu Cu Cu Cu Cu Cu Cu Cu Cu Cu Cu Cu Cu Cu Cu Cu Cu Cu Cu Cu Cu Cu Cu Cu Cu Cu Cu Cu Cu Cu Cu Cu Cu Cu Cu Cu Cu Cu Cu Cu Cu Cu Cu Cu Cu Cu Cu Cu Cu Cu Cu Cu Cu Cu Cu Cu Cu Cu Cu Cu Cu Cu Cu Cu Cu Cu Cu Cu Cu Cu Cu Cu Cu Cu Cu Cu Cu Cu Cu Cu Cu Cu Cu Bi", "lowest_form_A": [[-0.0, 8.95, 0.0], [1.79, 12.72, 0.0], [-0.0, 11.37, 1.13], [1.79, 7.45, 1.27], [1.79, 9.88, 1.74], [1.79, 9.88, 23.51], [1.79, 7.45, 23.97], [-0.0, 11.37, 24.11], [1.79, 2.5, 0.0], [3.58, 6.27, 0.0], [1.79, 4.93, 1.13], [3.58, 1.01, 1.27], [3.58, 3.43, 1.74], [3.58, 3.43, 23.51], [3.58, 1.01, 23.97], [1.79, 4.93, 24.11], [3.58, 8.95, 0.0], [5.36, 12.72, 0.0], [3.58, 11.37, 1.13], [5.36, 7.45, 1.27], [5.36, 9.88, 1.74], [5.36, 9.88, 23.51], [5.36, 7.45, 23.97], [3.58, 11.37, 24.11], [1.79, 12.4, 2.45], [0.0, 8.45, 2.72], [0.0, 10.88, 3.44], [1.79, 6.96, 3.82], [1.79, 9.41, 4.29], [1.79, 11.9, 4.88], [0.01, 7.94, 5.27], [0.0, 10.41, 5.86], [-1.78, 6.45, 6.31], [1.79, 8.94, 6.79], [1.79, 11.42, 7.34], [0.03, 7.44, 7.76], [0.01, 9.93, 8.33], [-0.02, 12.4, 8.79], [1.79, 8.44, 9.28], [1.79, 10.92, 9.82], [0.06, 6.93, 10.21], [0.06, 9.46, 10.85], [0.07, 11.9, 11.29], [-0.12, 6.37, 12.62], [1.79, 10.73, 12.62], [1.79, 8.44, 15.96], [0.07, 11.9, 13.96], [0.06, 9.46, 14.4], [0.06, 6.93, 15.03], [1.79, 10.92, 15.42], [-0.02, 12.4, 16.45], [0.01, 9.93, 16.91], [0.03, 7.44, 17.48], [1.79, 11.42, 17.9], [1.79, 8.94, 18.45], [-1.78, 6.45, 18.93], [0.0, 10.41, 19.39], [0.01, 7.94, 19.97], [1.79, 11.9, 20.36], [1.79, 9.41, 20.95], [1.79, 6.96, 21.43], [0.0, 10.88, 21.8], [0.0, 8.45, 22.52], [1.79, 12.4, 22.79], [3.58, 5.95, 2.45], [1.79, 2.01, 2.72], [1.79, 4.43, 3.44], [3.58, 0.52, 3.82], [3.58, 2.96, 4.29], [3.57, 5.44, 4.88], [1.79, 1.5, 5.26], [1.79, 3.95, 5.87], [-0.01, 0.01, 6.31], [3.59, 2.48, 6.77], [3.57, 4.94, 7.36], [1.79, 1.01, 7.73], [1.79, 3.46, 8.36], [1.79, 5.9, 8.81], [3.6, 2.01, 9.18], [3.59, 4.43, 9.92], [1.79, 0.53, 10.15], [1.79, 2.98, 10.91], [1.79, 5.37, 11.35], [3.63, 1.52, 11.48], [1.79, 0.33, 12.62], [3.64, 3.87, 12.62], [3.63, 1.52, 13.76], [1.79, 5.38, 13.89], [1.79, 2.98, 14.33], [1.79, 0.53, 15.09], [3.59, 4.43, 15.32], [3.6, 2.02, 16.06], [1.79, 5.9, 16.43], [1.79, 3.46, 16.89], [1.79, 1.01, 17.51], [3.57, 4.94, 17.88], [3.59, 2.48, 18.48], [-0.01, 0.01, 18.93], [1.79, 3.95, 19.38], [1.79, 1.5, 19.98], [3.57, 5.45, 20.36], [3.58, 2.96, 20.96], [3.58, 0.52, 21.42], [1.79, 4.43, 21.8], [1.79, 2.01, 22.52], [3.57, 5.95, 22.79], [5.36, 12.4, 2.45], [3.57, 8.45, 2.72], [3.57, 10.88, 3.44], [5.36, 6.96, 3.82], [5.36, 9.41, 4.29], [5.37, 11.89, 4.89], [3.57, 7.94, 5.27], [3.57, 10.41, 5.86], [1.79, 6.44, 6.31], [5.35, 8.93, 6.77], [5.37, 11.38, 7.36], [3.55, 7.44, 7.76], [3.56, 9.93, 8.33], [3.6, 12.4, 8.79], [5.33, 8.46, 9.18], [5.35, 10.88, 9.93], [3.52, 6.93, 10.21], [3.51, 9.46, 10.85], [3.51, 11.9, 11.28], [5.31, 7.97, 11.48], [3.7, 6.37, 12.62], [5.3, 10.32, 12.62], [5.31, 7.97, 13.76], [3.51, 11.9, 13.96], [3.52, 9.46, 14.4], [3.52, 6.93, 15.03], [5.35, 10.88, 15.32], [5.33, 8.46, 16.06], [3.6, 12.4, 16.45], [3.56, 9.93, 16.91], [3.55, 7.44, 17.48], [5.37, 11.38, 17.88], [5.35, 8.93, 18.48], [1.79, 6.44, 18.93], [3.57, 10.41, 19.39], [3.57, 7.94, 19.97], [5.36, 11.89, 20.36], [5.36, 9.41, 20.96], [5.36, 6.96, 21.42], [3.57, 10.88, 21.8], [3.57, 8.45, 22.52], [5.36, 12.4, 22.79], [1.79, 8.13, 12.63]], "top_of_the_easiest_route_A": [[0.0, 8.95, 0.0], [1.79, 12.72, 0.0], [0.0, 11.37, 1.13], [1.79, 7.45, 1.27], [1.79, 9.88, 1.74], [1.79, 9.88, 23.51], [1.79, 7.45, 23.97], [0.0, 11.37, 24.11], [1.79, 2.5, 0.0], [3.58, 6.27, 0.0], [1.79, 4.93, 1.13], [3.58, 1.01, 1.27], [3.58, 3.43, 1.74], [3.58, 3.43, 23.51], [3.58, 1.01, 23.97], [1.79, 4.93, 24.11], [3.58, 8.95, 0.0], [5.36, 12.72, 0.0], [3.58, 11.37, 1.13], [5.36, 7.45, 1.27], [5.36, 9.88, 1.74], [5.36, 9.88, 23.51], [5.36, 7.45, 23.97], [3.58, 11.37, 24.11], [1.78, 12.4, 2.44], [-0.01, 8.44, 2.71], [-0.02, 10.87, 3.43], [1.77, 6.94, 3.8], [1.76, 9.39, 4.26], [1.78, 11.87, 4.85], [-0.02, 7.91, 5.24], [-0.02, 10.38, 5.85], [-1.8, 6.41, 6.31], [1.75, 8.9, 6.73], [1.78, 11.35, 7.3], [-0.01, 7.38, 7.73], [-0.01, 9.87, 8.31], [0.0, 12.37, 8.61], [1.79, 8.37, 9.12], [3.16, 9.82, 10.62], [0.01, 6.98, 10.2], [0.16, 9.01, 12.2], [0.04, 6.6, 12.63], [2.16, 10.31, 12.9], [1.89, 7.93, 13.74], [0.12, 11.85, 13.95], [0.1, 9.45, 14.56], [0.05, 6.95, 15.09], [1.87, 10.9, 15.45], [1.86, 8.44, 16.09], [0.04, 12.35, 16.46], [0.03, 9.91, 16.97], [0.04, 7.44, 17.52], [1.82, 11.39, 17.93], [1.82, 8.93, 18.51], [-1.76, 6.44, 18.96], [0.02, 10.4, 19.41], [0.02, 7.94, 19.99], [1.81, 11.89, 20.38], [1.8, 9.41, 20.97], [1.8, 6.96, 21.44], [0.01, 10.88, 21.81], [0.01, 8.45, 22.53], [1.79, 12.4, 22.8], [3.56, 5.94, 2.45], [1.79, 2.0, 2.7], [1.77, 4.41, 3.44], [3.57, 0.5, 3.8], [3.56, 2.95, 4.27], [3.54, 5.41, 4.88], [1.78, 1.47, 5.22], [1.75, 3.91, 5.86], [-0.03, -0.03, 6.23], [3.56, 2.45, 6.72], [3.52, 4.88, 7.38], [1.75, 0.96, 7.67], [1.71, 3.39, 8.37], [1.73, 5.84, 8.81], [3.56, 1.92, 9.06], [3.44, 4.2, 9.94], [1.7, 0.67, 10.11], [1.56, 2.95, 11.09], [1.76, 5.37, 11.36], [3.53, 1.65, 11.37], [1.75, 0.42, 12.58], [3.44, 3.9, 12.71], [3.65, 1.58, 13.71], [1.79, 5.41, 13.92], [1.75, 2.98, 14.36], [1.83, 0.51, 15.06], [3.59, 4.41, 15.35], [3.6, 2.0, 16.07], [1.83, 5.92, 16.46], [1.81, 3.47, 16.92], [1.81, 0.98, 17.52], [3.6, 4.93, 17.9], [3.59, 2.48, 18.49], [0.02, -0.01, 18.95], [1.81, 3.95, 19.4], [1.81, 1.49, 20.0], [3.59, 5.44, 20.37], [3.59, 2.96, 20.97], [3.59, 0.51, 21.44], [1.8, 4.43, 21.81], [1.79, 2.01, 22.54], [3.58, 5.95, 22.8], [5.36, 12.39, 2.45], [3.57, 8.44, 2.7], [3.57, 10.86, 3.42], [5.35, 6.94, 3.79], [5.35, 9.38, 4.26], [5.34, 11.86, 4.88], [3.54, 7.91, 5.22], [3.56, 10.37, 5.81], [1.75, 6.39, 6.3], [5.33, 8.89, 6.73], [5.32, 11.34, 7.36], [3.53, 7.39, 7.67], [3.52, 9.9, 8.23], [3.51, 12.32, 8.85], [5.23, 8.44, 9.17], [5.27, 10.86, 9.94], [3.61, 6.7, 10.07], [2.06, 7.84, 11.43], [3.54, 12.06, 11.4], [4.8, 8.29, 11.49], [3.68, 6.4, 12.61], [5.21, 10.47, 12.7], [5.33, 7.94, 13.72], [3.6, 11.97, 13.97], [3.66, 9.44, 14.55], [3.62, 6.88, 15.07], [5.4, 10.91, 15.41], [5.4, 8.43, 16.07], [3.62, 12.39, 16.49], [3.63, 9.92, 16.99], [3.62, 7.43, 17.52], [5.4, 11.4, 17.92], [5.4, 8.92, 18.5], [1.82, 6.44, 18.95], [3.61, 10.4, 19.42], [3.6, 7.94, 19.99], [5.39, 11.89, 20.38], [5.38, 9.41, 20.97], [5.38, 6.96, 21.44], [3.59, 10.88, 21.82], [3.58, 8.45, 22.53], [5.37, 12.4, 22.8], [0.5, 11.34, 11.03]]}, "notes_on_the_results": {"doubts": ["For Bi in place of Cu, with one Cu vacancy, at the boundary: at its highest point along [2-30] the two sides have sheared by 0.5 Å, which one defect couldn't do to a wide boundary, so that barrier may depend on the cell's width."]}, "run_times": ["search for forms and paths on the learned potential PET-MAD, 26 runs (107 to 151 atoms): 2 to 3,515 s each on 8 vCPUs (AMD EPYC, AMD EPYC 9755, Intel Xeon).", "search for forms and paths on the learned potential PET-MAD, 3 runs (149 to 151 atoms): 46 to 3,920 s each on 16 vCPUs (AMD EPYC, AMD EPYC 9755, Intel Xeon).", "force constants on the learned potential PET-MAD, from which DFT's optimiser starts, 24 runs (149 to 151 atoms): 52 to 325 s each on 8 vCPUs (AMD EPYC, AMD EPYC 9755).", "r²SCAN relaxations of forms, paths and saddles in the DFT code, 29 runs (149 to 151 atoms): 9 to 130 s each on one H100.", "r²SCAN single point, with a search for lower electronic states, in the DFT code, 22 runs (149 to 151 atoms): 47 to 63 s each on one H100.", "PBEsol stresses of the perfect crystal, for its lattice, in the DFT code (1 atoms): 4 s on 16 vCPUs (AMD EPYC).", "PBEsol single point, with a search for lower electronic states, in the DFT code, 8 runs (149 to 151 atoms): 23 to 35 s each on one H100.", "RPBE stresses of the perfect crystal, for its lattice, in the DFT code (1 atoms): 5 s on 16 vCPUs (AMD EPYC).", "RPBE single point, with a search for lower electronic states, in the DFT code, 8 runs (149 to 151 atoms): 25 to 38 s each on one H100.", "r²SCAN single point, with a search for lower electronic states, in the DFT code (150 atoms): 49 s on one H200.", "PBEsol single point, with a search for lower electronic states, in the DFT code (150 atoms): 27 s on one H200.", "RPBE single point, with a search for lower electronic states, in the DFT code (150 atoms): 25 s on one H200.", "r²SCAN relaxations of forms, paths and saddles in the DFT code, 5 runs (107 to 108 atoms): 104 to 259 s each on 8 vCPUs (AMD EPYC).", "r²SCAN single point, with a search for lower electronic states, in the DFT code, 6 runs (107 to 108 atoms): 341 to 371 s each on 16 vCPUs (AMD EPYC).", "PBEsol single point, with a search for lower electronic states, in the DFT code, 4 runs (107 to 108 atoms): 309 to 515 s each on 8 vCPUs (AMD EPYC).", "RPBE single point, with a search for lower electronic states, in the DFT code, 4 runs (107 to 108 atoms): 333 to 407 s each on 8 vCPUs (AMD EPYC)."]}